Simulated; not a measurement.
{"formula": "NiIr", "space_group": "C2/m", "property": "optical response and colour of a metal", "method": {"name": "r²SCAN", "program": "dft", "known_error": "In our tests on 21 metals, its reflectance near 633 nm missed the measured one by 4 percentage points in the median, but by 19 to 28 in copper, TiN and AuAl₂, and in an earlier test by 38 in VN."}, "notes": ["The spectrum is that of independent particles, without local fields or spin–orbit coupling. The free electrons' damping isn't calculated, but taken as 0.1 eV. The transitions between bands are smeared by 0.1 eV, and their lifetimes, which would smooth peaks and dips, are left out.", "A reflectance is a flat surface's at normal incidence, and the colour is that of its mirror reflection in daylight. They and ε are means over polarisations. The film is free-standing and has that mean ε, and the sunlight is AM1.5G. The sphere is far smaller than the wavelength, and a value for a range is a mean over photon energy.", "The lowest plasmon is taken as the first energy at which ε₁ rises through zero with an ε₂ under 2, or under 5 if that zero is sharp."], "values": {"unscreened_plasma_energy_of_free_electrons_eV": 5.69, "least_unscreened_plasma_energy_over_polarisations_eV": 3.93, "polarisation_of_plasmon_and_onset": "in the direction in which the crystal conducts best", "lowest_plasmon_eV": null, "interband_onset_eV": null, "reflectance_percent": {"450 nm": 69, "550 nm": 75, "633 nm": 77, "650 nm": 77}, "permittivity_at_633_nm": {"ε1": -27, "ε2": 35}, "interband_ε2": {"0.5 eV": 138, "0.75 eV": 115, "1 eV": 96, "1.25 eV": 75, "1.5 eV": 61, "2 eV": 33, "3 eV": 18, "5 eV": 5.7}, "plasmonic_quality_−ε1/ε2_at_633_nm": 0.76, "colour_CIELAB": {"L*": 89, "a*": 0, "b*": 4, "C*": 4}, "sunlight_absorbed_by_an_opaque_piece_percent": 23, "daylight_through_a_10_nm_film_percent": 12, "width_of_hyperbolic_range_eV": 0.0, "absorption_of_a_small_sphere_in_water_um2_per_um3": {"400 to 700 nm": 8.5, "700 to 1350 nm": 1.8}, "mean_interband_ε2_from_800_to_2500_nm": 94}, "structure": {"cell": {"a": 8.653, "b": 2.677, "c": 4.375, "beta": 100.74}, "sites": [["Ni", "4i", 0.1258, 0, 0.3843], ["Ir", "4i", 0.3752, 0, 0.1208]], "relaxed_in": "r²SCAN", "starting_structure": "a calculated one from the Alexandria database"}, "ground_state": {"method": "r²SCAN", "program": "dft", "energy_above_hull_meV_per_atom": 27, "magnetic_order": "none"}, "notes_on_the_results": {"notes": ["The free electrons' plasma energy is 5.69 eV (6.7 along c, 6.1 along b and 3.9 perpendicular to the bc plane). The plasmon is given for light polarised in the direction in which the crystal conducts best. That polarisation's ε₁ first rises through zero at 8.24 eV, but with an ε₂ of 3.3 that is too damped to count as a plasmon. With such a loss a zero counts only if its width is under a fifth of its energy, and this one's width is 6.19 eV. That polarisation has no plasmon up to 24 eV.", "For light polarised in the direction in which the crystal conducts best, the ε₂ of the transitions between bands is already over 1 at 0.3 eV, the lowest energy that is looked at, so no onset is given.", "At 633 nm, depending on the polarisation, the reflectance runs from 75 to 79%, a contrast of 4 points.", "The absorption of a small sphere of it in water has no strong, clear peak between 0.5 and 5 eV, but rises to 83 μm² per μm³ by 5 eV. The sphere's plasmon needs ε₁ near −3.5 and a small ε₂.", "From 0.34 eV to 1.14 eV, ε₁ is negative for one polarisation and positive for another. But to count as hyperbolic it has to be larger in size than ε₂ in both, and no such range is 0.05 eV wide. Within that stretch it comes nearest at 0.84 eV, where ε is −74 + 98i along c and 42 + 109i perpendicular to the bc plane.", "The remaining notes are on the crystal's structure and ground state.", "The crystal lies 27 meV per atom above another structure of this formula, one from Alexandria in space group I4_1/amd."]}, "run_times": {"this_property": ["r²SCAN single point with independent-particle optics (4 atoms, 1,250 k-points, 37 empty bands): 20 min on 4 vCPUs (AMD EPYC)."]}}